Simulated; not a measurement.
{"formula": "Sn2Se3S", "space_group": "R-3m", "property": "refractive index and optical absorption", "method": {"name": "r²SCAN+rVV10 by independent particles, moved to HSE06's gap, without excitons, local fields, phonons or spin–orbit coupling", "program": "dft", "known_error": "In our tests on 54 crystals with direct gaps over 1.2 eV, it missed the refractive index measured below the gap by 3% on average, while Abbe numbers were about a quarter too high, and absorption near the edge was often only half the measured."}, "notes": ["Local fields would lower the index and the absorption most for light polarised perpendicular to its layers. In our tests on four layered semiconductors, that index less the one within the layers was 0.2 to 0.6 too high, so a large birefringence may be half the real one, and a small one many times too small or of the wrong sign.", "The onsets share the error of HSE06's gap. In our tests on 150 semiconductors to which it gave 1 to 4 eV, HSE06 missed the measured gap by 0.3 eV on average, and was up to about 1 eV too narrow in ionic ones."], "caution": "Some of these results are doubtful; see the notes after them.", "values": {"refractive_index_at_long_wavelengths": 2.85, "electronic_permittivity": 8.1, "refractive_index_at_589_nm": 3.16, "refractive_index_at_589_nm_by_polarisation": {"across c": 3.22, "along c": 3.03}, "birefringence_at_long_wavelengths": 0.176, "birefringence_at_589_nm": 0.195, "abbe_number": null, "onset_of_direct_absorption_at_1_per_μm_eV": 1.86, "onset_above_band_gap_eV": 0.82, "onset_of_direct_absorption_at_10_per_μm_eV": 2.87, "direct_absorption_at_589_nm_per_μm": 1.7, "efficiency_of_an_ideal_solar_cell_0.5_μm_thick_by_direct_absorption_percent": 14.5}, "structure": {"cell": {"a": 7.565, "c": 18.845}, "sites": [["Sn", "3a", 0, 0, 0], ["Sn", "9e", 0.5, 0, 0], ["Se", "18h", 0.166, 0.834, 0.0843], ["S", "6c", 0, 0, 0.2582]], "relaxed_in": "r²SCAN+rVV10", "starting_structure": "a calculated one from the Alexandria database"}, "ground_state": {"method": "r²SCAN+rVV10", "program": "dft", "energy_above_hull_meV_per_atom": 10, "magnetic_order": "none"}, "notes_on_the_results": {"notes": ["Every transition is moved up by 0.41 eV, which makes the least direct gap 1.14 eV, as in HSE06. The band gap in HSE06 is 1.04 eV, and without phonons nothing is absorbed between the two.", "The transition across r²SCAN+rVV10's least direct gap, at Γ, is forbidden or nearly so: its Kane energy 2|p|²/m is under 0.01 eV. The first transition at that point whose mean Kane energy is 1 eV or more lies 1.11 eV higher.", "Direct absorption that is under 1 per μm, but can still matter in a thick piece, begins at the least direct gap of 1.14 eV.", "Some polarisation reaches 1 per μm at 1.82 eV, and at 1.98 eV all of them do, a spread of 0.16 eV. By axis, it is first reached at 1.82 eV across c and 1.98 eV along c.", "Up to 8 eV, the mean ε₂, smoothed by 0.1 eV, has peaks of 14 at 4.4 eV and 14 at 5.7 eV.", "Light of 589 nm lies above the direct gap, so the index there is the real part of a complex one, which we haven't tested and which can change fast with the wavelength. The mean index rises by 0.2502 from 656 to 486 nm, for an Abbe number of 8.6, which doesn't count, since the crystal absorbs at or near those wavelengths.", "Sunlight (AM1.5G) offers 46.3 mA/cm² above the band gap of 1.04 eV, of which a film 500 nm thick on a mirror, with no reflection at its front, absorbs 21.8 by direct transitions. With only the radiative loss of a perfect absorber with that gap, a film's efficiency would be 14.5%.", "Spin–orbit coupling, which is left out, narrows the least direct gap by 0.12 eV, and may move the onsets by as much.", "The remaining notes are on the crystal's structure and ground state.", "At its size, the gap in r²SCAN+rVV10 is typically 20 to 40% too narrow, by our tests, and can be under half the real one."]}, "run_times": {"this_property": ["HSE06 single point with band energies (12 atoms, 4×4×4 k-mesh, bands at 2 k-points): 33 s on 16 vCPUs (AMD EPYC).", "r²SCAN+rVV10 single point with independent-particle optics (12 atoms, 5×5×5 k-mesh, 139 bands, k·p interpolation between the k-points): 1.9 min on 4 vCPUs (Intel Xeon).", "r²SCAN+rVV10 single point with independent-particle optics (12 atoms, 5×5×5 k-mesh, 1 k-point for the optics, 19 empty bands): 49 s on 4 vCPUs (Intel Xeon).", "Together these used 20 vCPU-minutes."]}}